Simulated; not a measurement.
{"series": "Exchange of Me in InMe2Z with HF, in the gas", "what_changes": "the ligand Z, which stays", "about": "These values are gathered from the members' own records, and the series may have further members that aren't given here. A pair of members is compared in the methods that have both. The methods disagree on it if two put it in opposite orders, each by more than any stated margin, and it's otherwise too close to tell if one is within that margin. Signs are counted likewise. A percentage is null where the mean size is within the margin. Agreement between methods doesn't show that they're right.", "quantities": [{"quantity": "the reaction's enthalpy at 298 K, in kJ/mol", "methods_and_checks": ["Single points, in Gaussian bases, on PBE0-D3(BJ) structures, with shared vibrational and spin–orbit terms. CCSD(T) is in a triple-zeta basis, with MP2's correction to quadruple zeta. A member may never have been made. The check that follows covers only the members that are marked as within it. On 30 measured exchange enthalpies (nearly all the mean, per ligand, of replacing all of a centre's halides, methyls or hydrides with HF or water), ωB97M-V is off by a mean of 5 kJ/mol (11%), and passes the marks that were set beforehand."], "members": [{"member": "InMe3 (Z = Me)", "ωB97M-V": -115.6, "PBE0-D3(BJ)": -111.9, "r²SCAN-D4": -127.7, "ωB97M(2)": -117.2, "CCSD(T)": -110.1}, {"member": "InMe2Cl (Z = Cl)", "ωB97M-V": -81.3, "PBE0-D3(BJ)": -76.3, "r²SCAN-D4": -90.6, "ωB97M(2)": -82.9, "CCSD(T)": -75.2}, {"member": "InMe2(OiPr) (Z = OiPr, isopropoxo)", "ωB97M-V": -95.2, "PBE0-D3(BJ)": -90.6, "r²SCAN-D4": -105.5, "ωB97M(2)": -96.5, "CCSD(T)": -88.6}, {"member": "InMe2(dmp) (Z = dmp, 3-dimethylaminopropyl)", "ωB97M-V": -127.6, "PBE0-D3(BJ)": -123.8, "r²SCAN-D4": -139.9, "ωB97M(2)": -129.2, "CCSD(T)": -122.3}], "agreement": {"margin": 4.0, "all methods": {"on_each_member's_sign": {"agree": 4, "disagree": 0}, "on_each_pair's_order": {"agree": 6, "disagree": 0}}, "PBE0-D3(BJ) against ωB97M-V": {"on_each_member's_sign": {"agree": 4, "disagree": 0}, "on_each_pair's_order": {"agree": 6, "disagree": 0}, "mean_difference": 4.27, "mean_absolute_difference_as_percent_of_the_mean_size": 4.1, "mean_absolute_difference_in_changes_between_members_as_percent_of_their_mean_size": 3.0}, "r²SCAN-D4 against ωB97M-V": {"on_each_member's_sign": {"agree": 4, "disagree": 0}, "on_each_pair's_order": {"agree": 6, "disagree": 0}, "mean_difference": -11.0, "mean_absolute_difference_as_percent_of_the_mean_size": 10.5, "mean_absolute_difference_in_changes_between_members_as_percent_of_their_mean_size": 6.8}, "ωB97M(2) against ωB97M-V": {"on_each_member's_sign": {"agree": 4, "disagree": 0}, "on_each_pair's_order": {"agree": 6, "disagree": 0}, "mean_difference": -1.53, "mean_absolute_difference_as_percent_of_the_mean_size": 1.5, "mean_absolute_difference_in_changes_between_members_as_percent_of_their_mean_size": 0.6}, "CCSD(T) against ωB97M-V": {"on_each_member's_sign": {"agree": 4, "disagree": 0}, "on_each_pair's_order": {"agree": 6, "disagree": 0}, "mean_difference": 5.88, "mean_absolute_difference_as_percent_of_the_mean_size": 5.6, "mean_absolute_difference_in_changes_between_members_as_percent_of_their_mean_size": 2.8}}}, {"quantity": "the saddle point's enthalpy over the separate reactants at 298 K, in kJ/mol", "methods_and_checks": ["Single points, in Gaussian bases, on PBE0-D3(BJ) structures, with shared vibrational and spin–orbit terms. CCSD(T) is in a triple-zeta basis, with MP2's correction to quadruple zeta. A member may never have been made. The check that follows covers only the members that are marked as within it. A check on 9 measured activation energies (of β-hydride elimination from alkyls of B, Al and Ga, and of the decay of SiH4, Si2H6 and GeH4) missed its marks, as only 5 gave a saddle in PBE0. With ωB97M-V added for such saddles, 9 of the same cases give one, and ωB97M-V is off by a mean of 10 kJ/mol (6.3%), and most on Si2H6, whose saddle lies under its products. Its changes between like molecules are 83% off, and too few are clear for a verdict. Any complex of the two reactants isn't calculated here. Where a Lewis acid meets a base such as NH3 or H2O, the barrier from their complex can be higher by 100 kJ/mol or more."], "members": [{"member": "InMe3 (Z = Me)", "ωB97M-V": 1.2, "PBE0-D3(BJ)": -4.1, "r²SCAN-D4": -19.7, "ωB97M(2)": 4.9, "CCSD(T)": 10.3}, {"member": "InMe2Cl (Z = Cl)", "ωB97M-V": 27.1, "PBE0-D3(BJ)": 22.8, "r²SCAN-D4": 7.9, "ωB97M(2)": 30.8, "CCSD(T)": 37.6}, {"member": "InMe2(OiPr) (Z = OiPr, isopropoxo)", "ωB97M-V": 20.6, "PBE0-D3(BJ)": 16.3, "r²SCAN-D4": 2.0, "ωB97M(2)": 24.9, "CCSD(T)": 31.1}, {"member": "InMe2(dmp) (Z = dmp, 3-dimethylaminopropyl)", "ωB97M-V": 15.5, "PBE0-D3(BJ)": 9.5, "r²SCAN-D4": -5.2, "ωB97M(2)": 21.2, "CCSD(T)": 26.6}], "agreement": {"margin": 4.0, "all methods": {"on_each_member's_sign": {"agree": 1, "disagree": 2, "too_close_to_tell": 1}, "on_each_pair's_order": {"agree": 5, "disagree": 0, "too_close_to_tell": 1}}, "PBE0-D3(BJ) against ωB97M-V": {"on_each_member's_sign": {"agree": 3, "disagree": 0, "too_close_to_tell": 1}, "on_each_pair's_order": {"agree": 6, "disagree": 0}, "mean_difference": -4.98, "mean_absolute_difference_as_percent_of_the_mean_size": 30.9, "mean_absolute_difference_in_changes_between_members_as_percent_of_their_mean_size": 7.4}, "r²SCAN-D4 against ωB97M-V": {"on_each_member's_sign": {"agree": 1, "disagree": 1, "too_close_to_tell": 2}, "on_each_pair's_order": {"agree": 6, "disagree": 0}, "mean_difference": -19.9, "mean_absolute_difference_as_percent_of_the_mean_size": 123.3, "mean_absolute_difference_in_changes_between_members_as_percent_of_their_mean_size": 10.1}, "ωB97M(2) against ωB97M-V": {"on_each_member's_sign": {"agree": 3, "disagree": 0, "too_close_to_tell": 1}, "on_each_pair's_order": {"agree": 5, "disagree": 0, "too_close_to_tell": 1}, "mean_difference": 4.35, "mean_absolute_difference_as_percent_of_the_mean_size": 27.0, "mean_absolute_difference_in_changes_between_members_as_percent_of_their_mean_size": 8.0}, "CCSD(T) against ωB97M-V": {"on_each_member's_sign": {"agree": 3, "disagree": 0, "too_close_to_tell": 1}, "on_each_pair's_order": {"agree": 6, "disagree": 0}, "mean_difference": 10.3, "mean_absolute_difference_as_percent_of_the_mean_size": 64.0, "mean_absolute_difference_in_changes_between_members_as_percent_of_their_mean_size": 7.2}}}]}